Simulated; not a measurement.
{"formula": "Zn4B6O12S", "space_group": "I-43m", "property": "lattice thermal conductivity", "of": {"temperature_K": 300}, "method": {"name": "the phonons' Boltzmann equation with three-phonon, four-phonon and isotope scattering, and wave-like tunnelling between branches, on forces from r²SCAN", "program": "The DFT code, phono3py 4.13 and FourPhonon 1.3, with our own scripts for the force constants and the isotopes' scattering", "known_error": "In our test of r²SCAN near 300 K on 44 crystals that are bonded in three dimensions, it lay typically 13% above single crystals' measured values and 50% above polycrystals', and one in ten was off by a factor of 2. Our tests used an earlier version of our scripts."}, "notes": ["The crystal is taken as perfectly ordered, and any mixing of its elements on one kind of site, as in a solid solution, would usually lower the conductivity, and greatly if their masses differ widely.", "The conductivity is a mean over directions, for the perfect lattice as it is at 0 K, whether or not that survives to this temperature.", "The force constants were fitted to the forces in 48 randomly displaced supercells, with Born charges found by perturbation theory with r²SCAN.", "The strongest bonds set the cubic forces' share, which says little of a loosely held atom.", "The carriers' medians are weighted by the heat that each mode carries, and that of the free path needn't be the product of the other two. These medians follow whichever modes still carry the heat, so more scattering can raise them.", "Branches are counted from the lowest at each wavevector.", "The phonons' mesh has 343 wavevectors, and a listed mode's share of the heat is that of all its equivalent wavevectors together. The modes nearest Γ also stand for the longer waves that the mesh misses, so their shares, and those of the lowest frequencies, depend on the mesh.", "Tunnelling between branches is in the conductivity, and is left out of the shares of the heat and of the medians.", "The grains' walls are taken to scatter every phonon.", "Wavevectors q are in the reciprocal axes of the conventional cell.", "The remaining notes are on the crystal's structure and ground state.", "The gap in r²SCAN is typically 20 to 30% too narrow, by our tests."], "values": {"conductivity_W_per_m_K": 27, "isotopically_pure_conductivity_W_per_m_K": 28, "conductivity_in_100_nm_grains_W_per_m_K": 7.8, "frequency_below_which_heat_is_carried_in_100_nm_grains_cm-1": {"50%": 99, "90%": 560}, "percent_of_heat_by_the_lowest_three_branches_in_100_nm_grains": 62, "lattice_thermal_diffusivity_mm2_per_s": 11, "isochoric_heat_capacity_MJ_per_m3_K": 2.46, "heat_carriers": {"median_free_path_nm": null, "median_speed_km_per_s": 4.2, "median_lifetime_ps": null, "percent_of_heat_capacity_that_carries_half_the_heat": null}, "frequency_below_which_heat_is_carried_cm-1": {"50%": 64, "90%": 141}, "percent_of_heat_by_frequency_cm-1": {"0 to 50": 41, "50 to 100": 42, "100 to 150": 7, "150 to 200": 1, "200 to 250": 2, "250 to 300": 1, "300 to 350": 1, "350 to 400": 0, "over 400": 5}, "percent_of_heat_by_branch": {"1": 42, "2": 26, "3": 20, "4": 0, "5": 0, "6": 1, "7 to 69": 9}, "modes_that_carry_the_most_heat": [{"branch": 1, "at": "q = (1/7, 1/7, 0)", "equivalent_wavevectors": 12, "frequency_cm-1": 38, "speed_km_per_s": 4.2, "lifetime_ps": null, "percent_of_heat": null}, {"branch": 3, "at": "q = (1/7, 1/7, 0)", "equivalent_wavevectors": 12, "frequency_cm-1": 76, "speed_km_per_s": 8.2, "lifetime_ps": null, "percent_of_heat": null}, {"branch": 2, "at": "q = (1/7, 1/7, 0)", "equivalent_wavevectors": 12, "frequency_cm-1": 42, "speed_km_per_s": 4.6, "lifetime_ps": null, "percent_of_heat": null}, {"branch": 1, "at": "q = (2/7, 1/7, 1/7)", "equivalent_wavevectors": 24, "frequency_cm-1": 66, "speed_km_per_s": 3.8, "lifetime_ps": null, "percent_of_heat": null}, {"branch": 2, "at": "q = (2/7, 1/7, 1/7)", "equivalent_wavevectors": 24, "frequency_cm-1": 68, "speed_km_per_s": 3.9, "lifetime_ps": null, "percent_of_heat": null}, {"branch": 1, "at": "q = (2/7, 2/7, 0)", "equivalent_wavevectors": 12, "frequency_cm-1": 73, "speed_km_per_s": 3.5, "lifetime_ps": null, "percent_of_heat": null}, {"branch": 1, "at": "q = (2/7, 0, 0)", "equivalent_wavevectors": 6, "frequency_cm-1": 59, "speed_km_per_s": 4.3, "lifetime_ps": null, "percent_of_heat": null}, {"branch": 2, "at": "q = (2/7, 0, 0)", "equivalent_wavevectors": 6, "frequency_cm-1": 59, "speed_km_per_s": 4.3, "lifetime_ps": null, "percent_of_heat": null}], "heat_capacity_weighted_anharmonic_linewidth_percent_of_frequency": 0.93, "cubic_forces_at_classical_thermal_displacements_percent_of_harmonic": 12, "four_phonon_percent_of_heat_carrying_phonons_scattering": 4, "tunnelling_percent_of_conductivity": 2}, "structure": {"cell": {"a": 7.622}, "sites": [["Zn", "8c", 0.1711, 0.1711, 0.1711], ["B", "12d", 0.25, 0.5, 0], ["O", "24g", 0.1429, 0.1429, 0.425], ["S", "2a", 0, 0, 0]], "relaxed_in": "r²SCAN", "starting_structure": "a measured one from the Crystallography Open Database"}, "ground_state": {"method": "r²SCAN", "program": "dft", "energy_above_hull_meV_per_atom": 0, "magnetic_order": "none"}, "notes_on_the_results": {"notes": ["The isotopes' scattering is by Tamura's formula, with each atom's density of modes from our own sum over 14,492 wavevectors, in place of phono3py's widths. The Boltzmann equation's time includes two further solutions that were made as checks.", "The conductivity may not be converged, since in the relaxation-time approximation it changes by 18% between a coarser mesh of phonons and this one.", "In a piezoelectric crystal single modes' lifetimes are sensitive to the dynamical quadrupoles, which are left out. So the listed modes have no lifetimes or shares of the heat, and only the speed is given for the carriers.", "The conductivity would be 4% higher without four-phonon scattering, and unchanged in the relaxation-time approximation.", "Our own correction for the longest sound waves, which phono3py's mesh samples poorly, gives 26% of the conductivity.", "Tunnelling isn't calculated again for the mean values without four-phonon scattering, with one isotope of each element and in grains, but is held at 0.51 W/(m K).", "By the fitted force constants, the lowest optical mode at Γ is 144 cm⁻¹, with 81% of its kinetic energy on Zn and 16% on O; and the lowest mode of the waves that double the cell, at N, is 102 cm⁻¹, with 63% of its kinetic energy on Zn, 17% on O and 16% on S.", "A separate calculation of its harmonic spectrum, by frozen waves, found no imaginary mode at its own wavevectors."]}, "run_times": {"this_property": ["Drawing of randomly displaced supercells: 3 s on 4 vCPUs (AMD EPYC).", "r²SCAN single point, 44 runs: from 8 s (92 atoms, 4 k-points) to 26 s (115 atoms, 9 k-points) on 16 vCPUs (AMD EPYC), summing to 8.5 min.", "r²SCAN single point, 8 runs: from 15 s to 18 s (both of those: 69 atoms, 4 k-points) on 4 vCPUs (AMD EPYC), summing to 2.2 min.", "r²SCAN DFPT permittivity and Born charges with their ground state (23 atoms, 4×4×4 k-mesh, further k-points of its own for the field's response): 9 s on 16 vCPUs (AMD EPYC).", "phono3py and FourPhonon, phonon Boltzmann transport with three-phonon scattering and randomly sampled four-phonon processes, after a fit of force constants to given forces (23 atoms, 343 three-phonon q-points): 3.1 min on 16 vCPUs (Intel Xeon).", "Together these used 3.3 vCPU-hours."]}}